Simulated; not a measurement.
{"formula": "LaSc2Zn6", "space_group": "P6/mmm", "property": "magnetic ground state among collinear orders", "method": {"name": "r²SCAN", "program": "dft", "known_error": "On metals with no moment on V to Ni or in an f shell in our tests, it told rightly whether a magnet has a net moment or is an antiferromagnet in 4 of 7, gave moments to 7 of 18 that have no magnetic order, and made weak magnets' moments several times too large. Its competing phases and elements may have used any of our builds. Put on one zero, their energies agreed within 0.13 meV per atom in nine of ten, but about one magnetic run in fifty ended in another state."}, "notes": ["The moments are spins alone, and a site's is that within a sphere whose radius is about 0.4 of its atom's shortest bond.", "The polarisation is averaged over about 0.1 eV."], "caution": "Some of these results are doubtful; see the notes after them.", "values": {"magnetic_order": "ferromagnetic", "kind_of_order_is_decided_in_this_method": true, "net_moment_μB_per_formula_unit": 0.7, "magnetisation_T": 0.048, "site_moments_μB": {"La": 0.06, "Sc": 0.17}, "spin_polarisation_at_fermi_level_percent": 28, "list_of_orders": [{"order": "parallel spins", "energy_meV_per_magnetic_atom": 0}, {"order": "no moments", "energy_meV_per_magnetic_atom": 6.1}]}, "structure": {"cell": {"a": 7.698, "c": 3.311}, "sites": [["La", "1a", 0, 0, 0], ["Sc", "2c", "1/3", "2/3", 0], ["Zn", "6k", 0.3431, 0, 0.5]], "relaxed_in": "r²SCAN", "starting_structure": "a calculated one from the Alexandria database"}, "ground_state": {"method": "r²SCAN", "program": "dft", "energy_above_hull_meV_per_atom": 77}, "notes_on_the_results": {"notes": ["By their coarse meshes of k-points, the list's energies can be several meV off.", "DFT often gives a metal weak moments that the real one lacks, so this one's may not be real.", "This is the lowest state found from ten collinear starts. The list's distances and energies, per Sc, are from rougher runs with fewer k-points, on the structure relaxed from parallel spins. With the two compared states relaxed and with the full k-points, the best other state lies 6.8 meV per Sc higher."]}}